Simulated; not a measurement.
{"formula": "CeHIBr", "space_group": "P-3m1", "property": "electric field gradients and quadrupole couplings", "method": {"name": "r²SCAN+rVV10", "program": "dft", "known_error": "In our tests on 74 crystals, none a known magnet or with a U, 83 quadrupole couplings lay typically 10% from the measured ones, but small ones can be far off, and in four salts with nearly degenerate d orbitals Fe's Mössbauer splittings were mostly 1.6 to 3 times too large."}, "notes": ["The gradients are for atoms at rest. Vzz is the tensor's principal value of largest size. A coupling is the size of eQVzz/h, for the isotope's tabulated quadrupole moment Q (Stone, IAEA, INDC(NDS)-0833, 2021).", "Spin–orbit coupling is left out, which can move the gradients at and beside Ce and I. In our tests it moved some heavy elements' by next to nothing, and Bi's in Bi₂Se₃ by over half.", "The gradients are those of the magnetic state, whose order, uneven filling of the orbitals or slight distortion can give a site a gradient or an asymmetry that the structure's symmetry forbids. Where it makes a site's atoms differ, the largest is given. An NQR line leaves out the hyperfine field of that order, which would split it.", "Our tests had no ²H.", "The remaining notes are on the crystal's structure and ground state.", "r²SCAN leaves the 4f electron of trivalent Ce at the Fermi level, which can make an insulator a metal. A partly filled 4f shell has several states in r²SCAN, and a calculation can end in one that is up to 0.1 eV per atom above the lowest.", "r²SCAN+rVV10 can choose the wrong magnetic order, or give one to a crystal that really has none."], "caution": "The crystal's structure or ground state is in some doubt; see the notes after the results.", "structure": {"cell": {"a": 4.101, "c": 14.719}, "sites": [["Ce", "2c", 0, 0, 0.2336], ["H", "2d", "1/3", "2/3", 0.2361], ["I", "2d", "1/3", "2/3", 0.6171], ["Br", "2d", "1/3", "2/3", 0.8958]], "relaxed_in": "r²SCAN+rVV10", "starting_structure": "a calculated one from the Open Quantum Materials Database"}, "values": {"sites": {"Ce": {"Vzz_1e21_V_per_m2": null}, "H": {"Vzz_1e21_V_per_m2": -0.37, "asymmetry": 0.0, "isotope": "2H", "quadrupole_coupling_size_MHz": 0.025, "highest_NQR_line_MHz": 0.019}, "I": {"Vzz_1e21_V_per_m2": 7.17, "asymmetry": 0.07, "isotope": "127I", "quadrupole_coupling_size_MHz": 119, "highest_NQR_line_MHz": 35.7}, "Br": {"Vzz_1e21_V_per_m2": 1.81, "asymmetry": 0.2, "Vzz_axis": "at 48° to its shortest bond (to Ce)", "isotope": "79Br", "quadrupole_coupling_size_MHz": 13.5, "highest_NQR_line_MHz": 6.81}}}, "ground_state": {"method": "r²SCAN+rVV10", "program": "dft", "energy_above_hull_meV_per_atom": 0, "magnetic_order": "ferromagnetic", "kind_of_order_is_decided_in_this_method": false}, "notes_on_the_results": {"notes": ["In 10²¹ V/m², Vzz comes out as +7.54 (asymmetry 0.01) at Ce. That isn't given as a value, since the f shell may be partly filled, and this calculation can't be relied on for which of its orbitals are filled.", "By Löwdin's projections, Br's p orbital along the axis of Vzz holds 1.77 electrons, and the two across it 1.78 each on average. These counts move charge from anions to cations, so they compare only between sites with like neighbours, and to about 0.03 electron. In our tests an imbalance of under 0.2 electron followed the gradient poorly.", "The remaining notes are on the crystal's structure and ground state.", "The magnetic order is undecided, since the lowest states are too close to rank with confidence.", "Beside the open 4f shell of trivalent Ce, the gap in r²SCAN+rVV10 usually opens at the 4f levels, and one of this size was typically a third of HSE06's in our tests."]}, "run_times": {"this_property": ["r²SCAN+rVV10 single point with electric field gradients, with its SCF unconverged, 2 runs (32 atoms, 72 k-points, spin-polarised): 11 to 39 min each on 16 vCPUs.", "r²SCAN+rVV10 single point with electric field gradients (32 atoms, 72 k-points, spin-polarised): 57 min on 32 vCPUs (Intel Xeon).", "r²SCAN+rVV10 single point, with its SCF unconverged (32 atoms, 72 k-points, spin-polarised): 22 min on 16 vCPUs (Intel Xeon).", "r²SCAN+rVV10 single point (32 atoms, 72 k-points, spin-polarised): 28 min on 32 vCPUs (AMD EPYC).", "Together these used 65 vCPU-hours."]}}